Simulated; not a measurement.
{"formula": "SiS2", "space_group": "P2_1/c", "property": "shifts of the vibrations at Γ with pressure", "method": {"name": "harmonic modes at Γ, from force constants by displacements in r²SCAN+rVV10, in cells with 2% less and more volume, with the shape and atoms relaxed", "program": "The DFT code, with our own scripts for the modes and their slopes", "known_error": "In our tests on 14 insulators without moments, half of 62 measured slopes, all under 10 cm⁻¹ per GPa, were met within 0.4, and nine in ten within 1.1."}, "notes": ["A Grüneisen parameter is −d ln ν/d ln V, and a slope is that times the frequency over the bulk modulus, both at zero pressure and 0 K.", "In our tests, two codes' Grüneisen parameters differed by up to 0.15 for lines above 170 cm⁻¹, and mostly by up to 0.4 for those from 90 to 150, and none under 90 was compared. For a line near 90 cm⁻¹ that pressure softens fast, they were −5.9 and −4.4.", "Polar modes are taken at their transverse frequencies.", "The cell's angles change too, so the axes' changes needn't add up to the volume's.", "The remaining notes are on the crystal's structure and ground state.", "The gap in r²SCAN+rVV10 is typically 20 to 30% too narrow, by our tests."], "values": {"highest_mode_slope_cm-1_per_GPa": 1.9, "highest_mode_gruneisen_parameter": 0.05, "least_gruneisen_parameter_of_modes_from_50_cm-1": 0.01, "modes": [{"frequency_cm-1": 83, "symmetry": "Ag", "allowed_in": "Raman", "gruneisen_parameter": 1.4, "slope_cm-1_per_GPa": 7.1, "kinetic_energy_and_motion": "S 78%, Si 22%"}, {"frequency_cm-1": 99, "symmetry": "Bg", "allowed_in": "Raman", "gruneisen_parameter": 1.1, "slope_cm-1_per_GPa": 6.8, "kinetic_energy_and_motion": "S 99%"}, {"frequency_cm-1": 117, "symmetry": "Au", "allowed_in": "infrared", "gruneisen_parameter": 0.2, "slope_cm-1_per_GPa": 1.8, "kinetic_energy_and_motion": "S 85%, Si 15%"}, {"frequency_cm-1": 121, "symmetry": "Ag", "allowed_in": "Raman", "gruneisen_parameter": 0.7, "slope_cm-1_per_GPa": 4.7, "kinetic_energy_and_motion": "S 93%"}, {"frequency_cm-1": 122, "symmetry": "Au", "allowed_in": "infrared", "gruneisen_parameter": 0.6, "slope_cm-1_per_GPa": 4.2, "kinetic_energy_and_motion": "S 70%, Si 30%"}, {"frequency_cm-1": 125, "symmetry": "Bu", "allowed_in": "infrared", "gruneisen_parameter": 0.4, "slope_cm-1_per_GPa": 3.2, "kinetic_energy_and_motion": "S 85%, Si 15%"}, {"frequency_cm-1": 148, "symmetry": "Bg", "allowed_in": "Raman", "gruneisen_parameter": 0.3, "slope_cm-1_per_GPa": 2.4, "kinetic_energy_and_motion": "S 75%, Si 25%"}, {"frequency_cm-1": 148, "symmetry": "Ag", "allowed_in": "Raman", "gruneisen_parameter": 0.5, "slope_cm-1_per_GPa": 4.2, "kinetic_energy_and_motion": "S 69%, Si 31%"}, {"frequency_cm-1": 172, "symmetry": "Au", "allowed_in": "infrared", "gruneisen_parameter": 0.42, "slope_cm-1_per_GPa": 4.3, "kinetic_energy_and_motion": "S 92%"}, {"frequency_cm-1": 180, "symmetry": "Bu", "allowed_in": "infrared", "gruneisen_parameter": 0.53, "slope_cm-1_per_GPa": 5.8, "kinetic_energy_and_motion": "S 81%, Si 19%"}, {"frequency_cm-1": 183, "symmetry": "Bg", "allowed_in": "Raman", "gruneisen_parameter": 0.42, "slope_cm-1_per_GPa": 4.6, "kinetic_energy_and_motion": "S 88%"}, {"frequency_cm-1": 205, "symmetry": "Ag", "allowed_in": "Raman", "gruneisen_parameter": 0.21, "slope_cm-1_per_GPa": 2.5, "kinetic_energy_and_motion": "S 74%, Si 26%"}, {"frequency_cm-1": 226, "symmetry": "Bu", "allowed_in": "infrared", "gruneisen_parameter": 0.11, "slope_cm-1_per_GPa": 1.5, "kinetic_energy_and_motion": "S 76%, Si 24%"}, {"frequency_cm-1": 233, "symmetry": "Bg", "allowed_in": "Raman", "gruneisen_parameter": 0.17, "slope_cm-1_per_GPa": 2.4, "kinetic_energy_and_motion": "S 65%, Si 35%"}, {"frequency_cm-1": 258, "symmetry": "Ag", "allowed_in": "Raman", "gruneisen_parameter": 0.01, "slope_cm-1_per_GPa": 0.2, "kinetic_energy_and_motion": "S 68%, Si 32%"}, {"frequency_cm-1": 273, "symmetry": "Au", "allowed_in": "infrared", "gruneisen_parameter": 0.1, "slope_cm-1_per_GPa": 1.6, "kinetic_energy_and_motion": "S 73%, Si 27%"}, {"frequency_cm-1": 304, "symmetry": "Bg", "allowed_in": "Raman", "gruneisen_parameter": 0.07, "slope_cm-1_per_GPa": 1.2, "kinetic_energy_and_motion": "S 67%, Si 33%"}, {"frequency_cm-1": 350, "symmetry": "Bu", "allowed_in": "infrared", "gruneisen_parameter": 0.25, "slope_cm-1_per_GPa": 5.3, "kinetic_energy_and_motion": "S 100%"}, {"frequency_cm-1": 387, "symmetry": "Au", "allowed_in": "infrared", "gruneisen_parameter": 0.12, "slope_cm-1_per_GPa": 2.7, "kinetic_energy_and_motion": "S 92%"}, {"frequency_cm-1": 407, "symmetry": "Ag", "allowed_in": "Raman", "gruneisen_parameter": 0.19, "slope_cm-1_per_GPa": 4.7, "kinetic_energy_and_motion": "S 95%"}, {"frequency_cm-1": 424, "symmetry": "Bg", "allowed_in": "Raman", "gruneisen_parameter": 0.11, "slope_cm-1_per_GPa": 2.9, "kinetic_energy_and_motion": "S 96%"}, {"frequency_cm-1": 435, "symmetry": "Ag", "allowed_in": "Raman", "gruneisen_parameter": 0.2, "slope_cm-1_per_GPa": 5.2, "kinetic_energy_and_motion": "Si 54%, S 46%; stretches Si–S"}, {"frequency_cm-1": 439, "symmetry": "Bg", "allowed_in": "Raman", "gruneisen_parameter": 0.19, "slope_cm-1_per_GPa": 4.9, "kinetic_energy_and_motion": "Si 55%, S 45%; stretches Si–S"}, {"frequency_cm-1": 480, "symmetry": "Ag", "allowed_in": "Raman", "gruneisen_parameter": 0.23, "slope_cm-1_per_GPa": 6.5, "kinetic_energy_and_motion": "Si 52%, S 48%; stretches Si–S"}, {"frequency_cm-1": 480, "symmetry": "Bu", "allowed_in": "infrared", "gruneisen_parameter": 0.22, "slope_cm-1_per_GPa": 6.2, "kinetic_energy_and_motion": "Si 51%, S 49%; stretches Si–S"}, {"frequency_cm-1": 487, "symmetry": "Au", "allowed_in": "infrared", "gruneisen_parameter": 0.15, "slope_cm-1_per_GPa": 4.3, "kinetic_energy_and_motion": "Si 55%, S 45%; stretches Si–S"}, {"frequency_cm-1": 525, "symmetry": "Au", "allowed_in": "infrared", "gruneisen_parameter": 0.22, "slope_cm-1_per_GPa": 7.0, "kinetic_energy_and_motion": "Si 67%, S 33%; stretches Si–S"}, {"frequency_cm-1": 536, "symmetry": "Bg", "allowed_in": "Raman", "gruneisen_parameter": 0.31, "slope_cm-1_per_GPa": 9.8, "kinetic_energy_and_motion": "Si 69%, S 31%; stretches Si–S"}, {"frequency_cm-1": 548, "symmetry": "Bu", "allowed_in": "infrared", "gruneisen_parameter": 0.08, "slope_cm-1_per_GPa": 2.6, "kinetic_energy_and_motion": "Si 67%, S 33%; stretches Si–S"}, {"frequency_cm-1": 583, "symmetry": "Au", "allowed_in": "infrared", "gruneisen_parameter": 0.09, "slope_cm-1_per_GPa": 3.2, "kinetic_energy_and_motion": "Si 60%, S 40%; stretches Si–S"}, {"frequency_cm-1": 588, "symmetry": "Bg", "allowed_in": "Raman", "gruneisen_parameter": 0.08, "slope_cm-1_per_GPa": 2.7, "kinetic_energy_and_motion": "Si 66%, S 34%; stretches Si–S"}, {"frequency_cm-1": 590, "symmetry": "Ag", "allowed_in": "Raman", "gruneisen_parameter": 0.1, "slope_cm-1_per_GPa": 3.7, "kinetic_energy_and_motion": "Si 70%, S 30%; stretches Si–S"}, {"frequency_cm-1": 603, "symmetry": "Bu", "allowed_in": "infrared", "gruneisen_parameter": 0.05, "slope_cm-1_per_GPa": 1.9, "kinetic_energy_and_motion": "Si 62%, S 38%; stretches Si–S"}], "bulk_modulus_GPa": 17, "percent_change_of_axes_for_1_percent_of_volume": {"a": 0.46, "b": 0.39, "c": 0.11}}, "structure": {"cell": {"a": 6.192, "b": 7.814, "c": 5.843, "beta": 103.78}, "sites": [["Si", "4e", 0.1223, 0.1352, 0.1171], ["S", "4e", 0.2286, 0.6065, 0.5115], ["S", "4e", 0.2521, 0.1412, 0.4903]], "relaxed_in": "r²SCAN+rVV10", "starting_structure": "a calculated one from the Materials Project"}, "ground_state": {"method": "r²SCAN+rVV10", "program": "dft", "energy_above_hull_meV_per_atom": 0, "magnetic_order": "none"}, "notes_on_the_results": {"notes": ["A separate calculation of its harmonic spectrum, by frozen waves, found no imaginary mode at its own wavevectors."]}, "run_times": {"this_property": ["r²SCAN+rVV10 relaxation in a fixed cell, 9 runs (12 atoms, 150 k-points): from 8 s (1 step) to 20 s (5 steps) on 16 vCPUs (AMD EPYC), summing to 1.9 min.", "r²SCAN+rVV10 finite-difference Γ-point phonons with their ground state, 3 runs (12 atoms, 36 k-points): 37 to 42 s each on 16 vCPUs, summing to 2.0 min.", "Together these used 62 vCPU-minutes."]}}